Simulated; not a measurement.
{"property": "capture of carriers at a defect's level", "host": "bixbyite In₂O₃", "formula": "In2O3", "space_group": "Ia-3", "defect": "a vacancy of In next to an interstitial H", "symbol": "v_In–H_i", "level": "(-1/-2)", "lies_on": "site 2 of In's 2 kinds (6 O at a mean 2.19 Å in the crystal)", "series": ["Capture at the levels of v_In–H_i in bixbyite In₂O₃", "Capture at the (-1/-2) level of v_In in bixbyite In₂O₃, alone and with a neighbouring defect", "Capture at the (-1/-2) level of H_i in bixbyite In₂O₃, alone and with a neighbouring defect"], "method": "Every value is calculated by DFT, and not measured, in our plane-wave PAW DFT code. Each is under its method's name: the screened hybrid HSE06; DD-r²SCAN, which is r²SCAN with a share of 1/ε∞ = 0.232 of unscreened exact exchange; the middle-range hybrid HISS; or plain r²SCAN, whose gap is too narrow. The cell has 160 sites, on r²SCAN's lattice, with one mean-value k-point and smooth cutoffs centred on 510 eV (HSE06 and HISS) and 540 eV (DD-r²SCAN and r²SCAN). Each charge's start came from a search of many sites, shapes and spins in r²SCAN and HSE06, on an earlier build. HSE06 relaxed those starts. To find two states that a downhill path joins, one charge's structure is then given the other charge and relaxed. Each method relaxed both states at those spins, and followed each along the line through the minima, with closed shells kept unpolarised. Lower electronic states were searched for at both minima's structures, and not at the other points. The points take a looser SCF tolerance than the default, which moved a test's energy by under 0.2 meV. Where the carrier leaves its orbital on the defect, the difference of the two curves is extended as a straight line. Levels have Kumagai and Oba's correction (Phys. Rev. B 89, 195205), and count from that method's own band edges. The ions beyond the cell are added, as a second vibration that a point charge displaces, to the relaxation energies, Huang–Rhys factors, light, barriers and cross-sections. Cross-sections follow Alkauskas, Yan and Van de Walle (Phys. Rev. B 90, 075202), on each method's anharmonic curves. All take HSE06's electron–phonon coupling with the bands within 26 meV of the edge, uncorrected for the cell's charge, and a point charge's Sommerfeld factor at HSE06's harmonic mean mass. That analysis is by our own code. There is no spin–orbit coupling, dispersion term, vibrational entropy or narrowing of the gap by vibrations.", "lab_check": {"result": "This kind missed most of the marks that were set before it was compared with measurements. Only its levels passed. The figures are HSE06's, mostly for Si, Ge and GaN, and no gate oxide or silicon nitride was checked.", "levels": "Passed in HSE06 and DD-r²SCAN, and missed in the other two. 55 of 57 were found, and missed by 0.13 eV on average (10% of the gap), and by up to 0.67. DD-r²SCAN's missed by 0.13, HISS's by 0.18 and r²SCAN's by 0.28. Differences within a host missed by 0.14 eV, which is 90% of their mean size, though those over 0.2 eV had the right sign in 93% of pairs. The only three in oxides (Ga₂O₃ and ZnO) were all about 0.4 eV too shallow (34 to 71% of their depth). HSE06's gaps of GaN and AlN are 8% too narrow, and the other hybrids' 5 to 16% too wide. Oxides' gaps may be further off.", "relaxation_energies": "Missed. 20 were too large by 0.17 eV on average (53% of the measured mean), as an offset and not a factor, and the other hybrids' were larger still. In GaN about 0.07 eV of that comes from how the measured ones are defined. Changes within a host were good to 28%, and those over 0.1 eV had the right sign in 96% of pairs. Ten phonon energies were 37% too low, largely as they leave out the ions beyond the cell.", "light": "Missed. All 16 energies were too low, by 0.45 eV on average (17%; DD-r²SCAN's missed by 12% and HISS's by 11%) and by up to 1.3 in ZnO, though changes over 0.2 eV within a host all had the right sign. Ten widths in GaN were within 11% on average, but their order was unreliable.", "cross_sections": "Missed badly. 30 of 44 got a value. The 16 that release under three times their relaxation energy were off by a median factor of 10, and by up to 10⁵. The other 14 were off by a median factor of about 6,000, and by up to 10¹⁰ or more, nearly all too low, as were all 7 at attractive centres.", "barriers": "Missed. The cross-sections' own had a value for only 11, which missed by 0.02 eV on average, or as much as their size. Of the 16 classical barriers on the curves, 8 were under 0.1 eV, and the rest were 0.12 to 2.3 eV. So a high barrier or a small cross-section here doesn't show that the real capture is slow."}, "known_error": "A random sample, of 69 levels of 25 defects, was repeated in HSE06 in a cell about twice as large, at one k-point. In gaps over 2 eV the levels moved by 0.3% of the gap on average, the relaxation energies by 1.5% of their mean and the barriers by 5% of theirs. In narrower gaps those were 1.3%, 7% and 27%, the last mostly in a few cases. Cross-sections typically moved under twofold, but at worst by over 10⁵ (in Ge). By the later, fuller set of those repeats, about one in nine distances between the minima, and one in seven Huang–Rhys factors, moved by 10% or more. Searching 26 crossings in all coordinates changed their barriers by about 20% of their mean, and lowered 5 by over 0.1 eV. In a small cell, VASP's HSE06 repeated 172 sums of the two relaxation energies to 0.3% of their mean in the wider gaps, and to 0.5% in the narrower. In one more it ended in another electronic state, and was 55% higher. A barrier that rests on an extended curve is rough. Searching 61 defects again, with three times the random moves, found a lower state at 7 of their 183 stable charges (4%).", "definitions": "Q is the mass-weighted distance along the straight line from the higher charge's minimum (x = 0) to the lower's (x = 1). A charge's relaxation energy is its energy at the other's structure above its own minimum. Its phonon energy is from the cell's curvature along Q about that minimum, and its Huang–Rhys factor counts the phonons in its relaxation. A barrier on the curves is the least classical energy at which the two states meet, with the carrier at its band's edge. Tunnelling or a crossing off the line can make a real activation energy far lower, and a repulsive centre's field adds to it. Marcus's is (released − λ)²/4λ, for the mean relaxation energy λ, where the two are within twofold. A capture is inverted if it releases more than the final charge's relaxation energy. Light's energies are vertical ones, between the level and that band's edge. They're given where they lie in the gap and both charges keep the carrier on the defect, and don't show that it glows. A width is at half height, for a Gaussian. It takes one vibration along the line for all those in the cell, and so is narrower than they would give wherever soft and stiff ones both take part. A cross-section is for direct capture by many phonons alone, into one final structure, and is the coefficient over √(3kT/m), with the density-of-states mass. It leaves out capture through excited or hydrogen-like states, other vibrations, Auger capture and light, so a real one can be far larger. The carrier is taken to be in its band, though many oxides trap holes by themselves. A host's atom between the sites, with an empty site beside it, has sometimes just swung aside by about 1 Å, with its bonds whole. A small v is a vacancy.", "notes_with_values_in_HSE06_unless_they_name_another_method": ["In this host HSE06 traps a hole with no defect, about 0.12 eV from its band's edge. So a defect binds one only by as much as its level is deeper than that.", "Some of these results are doubtful; see the notes after them."], "band_gap_eV": {"HSE06": 2.6, "DD-r²SCAN": 3.52, "HISS": 3.55, "r²SCAN": 1.67}, "level_above_valence_band_eV": {"HSE06": 1.58, "DD-r²SCAN": 2.17, "HISS": 2.12, "r²SCAN": 0.93}, "distance_between_the_minima_u½Å": {"HSE06": 3.15, "DD-r²SCAN": 3.25, "HISS": 3.39, "r²SCAN": 2.58}, "longest_move_of_an_atom_Å": {"HSE06": 0.16, "DD-r²SCAN": 0.17, "HISS": 0.17, "r²SCAN": 0.13}, "part_of_each_relaxation_energy_from_ions_beyond_the_cell_eV": 0.22, "states": [{"charge": -1, "net_spin_μB": 1, "structure_in_HSE06": "One H lies between the sites, with 1 O at 0.98 Å. A 6-fold site of In is empty, 1.30 Å from the H.", "relaxation_energy_eV": {"HSE06": 0.97, "DD-r²SCAN": 1.14, "HISS": 1.27, "r²SCAN": 0.47}, "phonon_energy_meV": {"HSE06": 26, "DD-r²SCAN": 27, "HISS": 27, "r²SCAN": 23}, "Huang_Rhys_factor": {"HSE06": 32.0, "DD-r²SCAN": 38.0, "HISS": 42.0, "r²SCAN": 14.0}}, {"charge": -2, "net_spin_μB": 0, "structure_in_HSE06": "One H lies between the sites, with 1 O at 0.98 Å. A 6-fold site of In is empty, 1.33 Å from the H.", "relaxation_energy_eV": {"HSE06": 1.18, "DD-r²SCAN": 1.25, "HISS": 1.34, "r²SCAN": 0.89}, "phonon_energy_meV": {"HSE06": 30, "DD-r²SCAN": 30, "HISS": 30, "r²SCAN": 31}, "Huang_Rhys_factor": {"HSE06": 35.0, "DD-r²SCAN": 37.0, "HISS": 40.0, "r²SCAN": 25.0}}], "electron_capture": {"reaction": "v_In–H_i(-1) + e⁻ → v_In–H_i(-2)", "centre": "repulsive", "energy_released_eV": {"HSE06": 1.03, "DD-r²SCAN": 1.35, "HISS": 1.42, "r²SCAN": 0.74}, "barrier_on_the_curves_eV": {"HSE06": 0.0, "DD-r²SCAN": 0.0, "HISS": 0.0, "r²SCAN": 0.0}, "Marcus's_barrier_eV": {"HSE06": 0.0, "DD-r²SCAN": 0.0, "HISS": 0.0, "r²SCAN": 0.0}, "emitted_light_eV": {"DD-r²SCAN": 0.1, "HISS": 0.08}, "absorbed_light_that_frees_the_carrier_eV": {"HSE06": 2.0, "DD-r²SCAN": 2.49, "HISS": 2.69, "r²SCAN": 1.21}, "doubts_on_the_cross_section": "The coupling along the line is very weak, as it is where symmetry forbids it, so other vibrations, or a band just past the edge, may carry the capture. The coupling was taken at a minimum beyond the stretch over which the curves follow one orbital, so it may be another orbital's.", "direct_multiphonon_cross_section_at_300_K_cm²": {"HSE06": 1.9e-18, "DD-r²SCAN": 2.6e-18, "HISS": 2.7e-18, "r²SCAN": 1.2e-18}, "its_range_among_the_hybrids_in_decades": 0.2, "in_HSE06": {"coupling_eV_per_u½Å": 0.0024, "coupling_taken_at": "v_In–H_i(-2)", "Sommerfeld_factor_at_300_K": 0.035, "coefficient_at_300_K_cm³_per_s": 4.7e-11, "cross_section_cm²": {"150 K": 8.8e-19, "450 K": 2.4e-18}, "its_activation_energy_near_300_K_eV": 0.02}}, "hole_capture": {"reaction": "v_In–H_i(-2) + h⁺ → v_In–H_i(-1)", "centre": "attractive", "energy_released_eV": {"HSE06": 1.58, "DD-r²SCAN": 2.17, "HISS": 2.12, "r²SCAN": 0.93}, "barrier_rests_on_an_extended_curve_in": "HSE06, DD-r²SCAN, HISS and r²SCAN", "barrier_on_the_curves_eV": {"HSE06": "0.1 to 0.2, by where the extension begins"}, "Marcus's_barrier_eV": {"HSE06": 0.06, "DD-r²SCAN": 0.2, "HISS": 0.13, "r²SCAN": 0.02}, "emitted_light_eV": {"HSE06": 0.61, "DD-r²SCAN": 1.03, "HISS": 0.86, "r²SCAN": 0.46}, "its_width_at_0_K_eV": {"DD-r²SCAN": 0.45, "HISS": 0.48, "r²SCAN": 0.31}, "absorbed_light_that_frees_the_carrier_eV": {"DD-r²SCAN": 3.42, "HISS": 3.46}, "doubts_on_the_cross_section": "An attractive centre often captures much faster through its hydrogen-like states. A value over 8.5e-15 cm² passes what s-wave scattering allows at 300 K, so it only shows that the capture is very fast.", "direct_multiphonon_cross_section_at_300_K_cm²": {"DD-r²SCAN": 2.5e-16, "HISS": 5.4e-15, "r²SCAN": 1.3e-14}, "its_range_among_the_hybrids_in_decades": 1.3, "in_HSE06": {"coupling_eV_per_u½Å": 0.011, "coupling_taken_at": "v_In–H_i(-1)", "Sommerfeld_factor_at_300_K": 65.0}}, "agreement_between_methods": {"the_level_lies": {"in the gap's upper half": "HSE06, DD-r²SCAN, HISS and r²SCAN"}, "the_lower_barrier_on_the_curves_is": {"the electron's": "DD-r²SCAN, HISS and r²SCAN"}, "the_electron's_capture_is": {"not inverted": "HSE06 and r²SCAN", "inverted": "DD-r²SCAN and HISS"}, "the_hole's_capture_is": {"inverted": "HSE06, DD-r²SCAN, HISS and r²SCAN"}, "range_of_λ_among_the_hybrids_as_percent_of_its_mean": 19}, "atoms_in_HSE06": {"orbital_that_takes_the_carrier": "By Löwdin's projections at x = 0.5 and one k-point, which can make like atoms differ, it has 77% on O5 (mostly p) and 6% on O7 (mostly p), and 3% on the half of the atoms that is furthest from the defect.", "bonds_and_near_distances_that_change_most_Å_from_-1_to_-2": ["In3–O5 2.287 → 2.102", "In4–O5 2.253 → 2.090", "In5–O5 2.176 → 2.061", "O7–In6 2.263 → 2.160", "In5–O9 2.187 → 2.286", "O4–O5 3.043 → 3.135", "O5–O2 2.985 → 3.075", "O8–In3 2.179 → 2.269", "O3–O2 3.532 → 3.605"], "shortest_distances_between_a_vacancy's_neighbours_Å": ["O–O 2.92 → 2.87 (2.96 in the perfect crystal)", "O–O 3.01 → 3.03 (2.81 in the perfect crystal)", "O–O 2.98 → 3.08 (2.81 in the perfect crystal)", "O–O 3.04 → 3.14 (2.81 in the perfect crystal)", "O–O 3.09 → 3.11 (2.81 in the perfect crystal)", "O–O 3.10 → 3.12 (2.83 in the perfect crystal)"], "columns": "atom | place at x = 0, in Å from the defect's middle | move to x = 1, in Å | moments at x = 0 and 1, in μB | Bader charges likewise", "nearest_atoms": ["H1 | -0.19 -0.60 0.16 | 0.01 -0.04 -0.02 | 0.00 0.00 | 0.64 0.64", "O1 | -0.86 -0.99 0.75 | 0.00 -0.01 0.00 | 0.00 0.00 | -1.31 -1.31", "O2 | 1.34 -0.97 -1.17 | -0.04 -0.05 0.03 | 0.02 0.00 | -1.28 -1.29", "O3 | 1.90 1.51 1.28 | 0.02 0.02 0.04 | 0.01 0.00 | -1.28 -1.29", "O4 | -1.54 1.51 -1.63 | -0.03 0.01 -0.01 | 0.01 0.00 | -1.28 -1.29", "O5 | 1.47 1.95 -1.78 | 0.07 0.03 0.01 | 0.86 0.00 | -0.76 -1.30", "O6 | -1.15 1.93 1.42 | 0.00 0.00 0.01 | 0.00 0.00 | -1.30 -1.30", "In1 | -2.36 -2.31 -0.18 | 0.00 -0.01 0.00 | 0.00 0.00 | 1.98 1.98", "In2 | -0.13 -2.31 2.40 | 0.00 0.00 0.00 | 0.00 0.00 | 1.98 1.97", "In3 | 2.76 2.78 -0.08 | -0.10 -0.02 -0.09 | 0.01 0.00 | 1.98 1.98", "In4 | 2.73 0.17 -2.34 | -0.11 0.10 0.05 | 0.01 0.00 | 1.97 1.97", "In5 | -0.30 2.80 -2.71 | 0.14 -0.05 0.07 | 0.01 0.00 | 1.97 1.97", "O7 | 1.36 3.72 -3.77 | 0.00 0.08 -0.09 | 0.06 0.00 | -1.29 -1.31", "O8 | 4.11 3.81 1.28 | -0.02 -0.02 -0.03 | 0.00 0.00 | -1.32 -1.32", "O9 | -1.41 4.24 -3.92 | 0.02 -0.03 0.03 | 0.00 0.00 | -1.32 -1.32", "In6 | 0.18 4.97 -5.23 | 0.00 0.00 0.00 | 0.00 0.00 | 1.97 1.96"]}, "curves_in_HSE06": {"columns": "x | Q in u½Å | the cell's energy in eV above its own minimum, of v_In–H_i(-1) | of v_In–H_i(-2). Brackets mark a point that the curve leaves out, as one charge's electrons are changing their state there or before it, and a dash one that wasn't obtained.", "points": ["-1.88 | -5.92 | 2.590 | (5.734)", "-1.36 | -4.29 | 1.390 | (4.259)", "-0.88 | -2.76 | 0.591 | 2.954", "-0.42 | -1.32 | 0.137 | 1.814", "0.00 | 0.00 | 0.000 | 0.954", "0.25 | 0.79 | 0.050 | 0.553", "0.50 | 1.58 | 0.201 | 0.254", "0.75 | 2.36 | 0.445 | 0.065", "1.00 | 3.15 | (0.748) | 0.000", "1.37 | 4.31 | (1.024) | 0.154", "1.72 | 5.43 | – | 0.618", "2.07 | 6.52 | – | 1.420", "2.42 | 7.61 | – | 2.623"]}, "host_crystal": {"primitive_cell_Å": ["5.0785 5.0785 5.0785", "5.0785 -5.0785 -5.0785", "-5.0785 5.0785 -5.0785"], "supercell_matrix": [[-1, 1, 0], [-1, -1, -2], [-1, -2, -1]], "nearest_image_Å": 14.4, "means_over_directions_in_r²SCAN": {"optical_permittivity": 4.31, "static_permittivity": 10.5, "mean_longitudinal_optical_phonon_meV": 70}, "masses_of_one_band_and_valley_in_HSE06": {"electron": {"density_of_states": 0.22, "harmonic_mean": 0.22}, "hole": {"density_of_states": 5.0, "harmonic_mean": 4.4}}}, "notes_on_the_results": {"notes_with_values_in_HSE06_unless_they_name_another_method": ["v_In–H_i(-1) is never the lowest charge (a negative U), by at least 0.09 eV: +1 and -2 are equal at 1.67 eV from the valence band's edge.", "In HSE06 the carrier changes its orbital on the defect between the minima. The curves keep to one orbital, so barriers beyond that change are less sure."]}, "run_times": ["HSE06 relaxation and search for lower electronic states in our DFT code, 3 runs (160 atoms): 24 to 28 s each on one H100.", "HSE06 in our DFT code: both charges' relaxations, the points of both curves, and the searches for lower electronic states (160 atoms): 221 s on one H100.", "HSE06 relaxation of the perfect supercell, and band edges in the primitive cell, in our DFT code (160 atoms): 18 s on one H200.", "HSE06 electron–phonon couplings with the band edges in our DFT code (160 atoms): 254 s on one H100.", "DD-r²SCAN in our DFT code: both charges' relaxations, the points of both curves, and the searches for lower electronic states (160 atoms): 284 s on one H100.", "DD-r²SCAN relaxation of the perfect supercell, and band edges in the primitive cell, in our DFT code (160 atoms): 17 s on one H100.", "HISS in our DFT code: both charges' relaxations, the points of both curves, and the searches for lower electronic states (160 atoms): 269 s on one H100.", "HISS relaxation of the perfect supercell, and band edges in the primitive cell, in our DFT code (160 atoms): 38 s on one H200.", "r²SCAN in our DFT code: both charges' relaxations, the points of both curves, and the searches for lower electronic states (160 atoms): 954 s on 32 vCPUs (Intel Xeon 6975P-C).", "r²SCAN relaxation of the perfect supercell, and band edges in the primitive cell, in our DFT code (160 atoms): 28 s on 32 vCPUs (AMD EPYC)."]}